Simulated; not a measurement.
{"title": "The residual resistivity of Ni2Al3 (D513) with a long-range order of 0.90", "composition, at.%": {"Al": 60.0, "Ni": 40.0}, "the perfect crystal": "Ni2Al3 (D513), P-3m1 (164)", "series": ["The residual resistivity of Ni2Al3 (D513) as it loses its order", "The residual resistivity of aluminides with a long-range order of about 0.9"], "method": "The Kubo–Greenwood formula, summed by our own script on the levels and velocities of plane-wave PAW DFT in VASP 6.6.1, in r²SCAN, PBEsol and LDA, all on structures that PBEsol relaxed at 400 eV on 2×2×2 k-points. Each method has one self-consistent run on each cell, on 8 other inequivalent k-points, at 400 eV, with a Gaussian smearing of 0.1 eV and the PBE PAW datasets Al and Ni. These cells have no spin, since PBEsol, begun with parallel moments, had kept none over 0.15 μB by the end of its relaxation, though its iterations can lose weak ones. A periodic cell conducts perfectly by itself, so each one's conductivity, as a mean over directions, was summed with an added scattering rate η of 0.1 to 0.5 eV (a Lorentzian's half width), and fitted to 1/(ρ + aη) + cη. The result is the cells' mean ρ, and the extrapolation is our own. The atoms are at rest, so it leaves out phonons, as well as grain boundaries, surfaces, spin–orbit coupling and localisation beyond the cell.", "structures found by": "Three supercells of different shapes each had 120 Al and 80 Ni sites. In each, 5 random atoms of each element swapped places. The long-range order is 1 less the shares of each element's sites that hold the other, so that 0 is random. Each cell was shaken and relaxed on the learned potential PET-MAD, and PBEsol then relaxed its atoms and its cell. The disorder is frozen in, and wasn't annealed. We didn't calculate whether the crystal would hold so much, or would hold it in this form, so a real film may instead have other defects, clusters or a second phase.", "our tests": "We compared about 680 of our results with about 3 defects for each 100 sites, in PBEsol, with the dilute limit by another method and program, which they needn't match exactly. In hosts with ample carriers, about 530 defects with no spin gave a median of 0.99 times that limit, with four fifths between 0.78 and 1.22 times, and all between 0.3 and 2.5. Another 70 weak scatterers, whose limit is under 5 µΩ·cm, gave 0.8 to 2.3 times, and 34 that were run with spin 0.2 to 1.9. In semimetals and other hosts with few carriers, 46 gave 0.1 to 3.3 times. That leaves out the cases that we call unresolved and ten whose guests lay in another place, and no larger amount was compared. The functionals share these errors, so their spread is no bound on them.", "lab check": "This method narrowly passed its lab check on crystals. r²SCAN (or PBEsol, for three with moments) was off by a factor of 1.32 on average, where our limit for passing is 1.35, against the measured residual resistivities of 21 crystals with 2 to 26% of vacancies or solutes. It gave 0.6 to 1.3 times the measured value, but 3.5 times for one nitride whose perfect crystal is unstable. It put in the right order all ten pairs that differ only in amount, and whose measured values differ by over 20%. None had interstitials or exchanged atoms, and none was of NiAl, TiN, Ru, Mo, Rh or Ir.", "results": {"r²SCAN": {"the residual resistivity, in µΩ·cm": 43.1, "the same from each cell alone, µΩ·cm": [36.4, 54.7, 38.1], "the same from η of 0.2 to 0.6 eV, µΩ·cm": 46.9, "the same for the perfect crystal, which should give zero, µΩ·cm": 0.9, "states at the Fermi level, per eV and atom": 0.29, "the perfect crystal's states there": 0.25, "energy over the perfect crystal, eV per atom": 0.077}, "PBEsol": {"the residual resistivity, in µΩ·cm": 39.5, "the same from each cell alone, µΩ·cm": [32.5, 50.1, 35.9], "the same from η of 0.2 to 0.6 eV, µΩ·cm": 43.3, "the same for the perfect crystal, which should give zero, µΩ·cm": 1.0, "states at the Fermi level, per eV and atom": 0.31, "the perfect crystal's states there": 0.28, "energy over the perfect crystal, eV per atom": 0.073}, "LDA": {"the residual resistivity, in µΩ·cm": 38.5, "the same from each cell alone, µΩ·cm": [31.6, 49.1, 34.8], "the same from η of 0.2 to 0.6 eV, µΩ·cm": 42.3, "the same for the perfect crystal, which should give zero, µΩ·cm": 1.0, "states at the Fermi level, per eV and atom": 0.31, "the perfect crystal's states there": 0.28, "energy over the perfect crystal, eV per atom": 0.076}}, "the methods' range, as % of their mean": 11, "each element's rough share of the states at the Fermi level within the atoms' spheres, in r²SCAN, %": {"Al": 14, "Ni": 86}, "the relaxed cells, in PBEsol": {"density, g/cm³": 4.85, "the perfect crystal's density, g/cm³": 4.89, "swelling over the perfect crystal with as many sites, % by volume (unsure by 0.5 points or more)": 1.0, "the largest principal strain of any cell against the perfect crystal, at equal volumes, % (unsure by up to 2 points)": 0.2, "rms move of the atoms from their sites, Å": 0.11, "shortest and typical distance from an atom of the first element to the nearest of the second, Å": {"Ni–Ni": [2.39, 2.68], "Ni–Al": [2.28, 2.4], "Al–Al": [2.48, 2.68]}}, "the first cell": {"vectors, Å": [[-6.019, 10.421, 4.884], [12.052, 6.958, -0.006], [-1.99, 3.459, -14.6]], "atoms, Å": [["Al", -7.99, 13.88, -9.69], ["Al", -1.99, 5.69, -11.42], ["Al", 0.04, 4.61, -12.88], ["Al", 10.06, 10.36, -9.54], ["Al", -1.98, 5.67, -6.56], ["Al", 0.04, 4.67, -8.03], ["Al", -1.91, 5.81, -1.77], ["Al", 0.01, 4.54, -3.22], ["Al", -1.94, 3.44, 0.07], ["Al", -4.01, 9.28, -11.42], ["Al", -2.07, 8.02, -12.77], ["Al", -4.0, 6.94, -9.74], ["Al", -4.01, 9.27, -6.56], ["Al", -1.98, 8.07, -8.0], ["Al", -3.99, 6.93, -4.93], ["Al", -4.02, 9.33, -1.73], ["Al", -2.03, 8.1, -3.16], ["Al", -4.07, 7.08, -0.07], ["Al", -3.97, 9.31, 3.16], ["Al", -2.02, 8.11, 1.71], ["Al", -5.99, 10.41, -9.74], ["Al", -6.0, 12.72, -6.56], ["Al", -3.97, 11.56, -8.01], ["Al", 6.01, 17.39, -4.66], ["Al", -0.21, 2.35, -6.6], ["Al", -4.01, 11.62, -3.13], ["Al", -5.9, 10.51, -0.08], ["Al", 0.04, 2.3, -1.69], ["Al", -3.97, 11.7, 1.7], ["Al", 1.97, 5.79, -1.8], ["Al", 3.9, 4.56, -3.2], ["Al", 2.02, 3.35, -0.15], ["Al", 2.0, 8.05, -12.79], ["Al", 1.91, 5.74, 0.77], ["Al", 0.01, 6.99, -9.91], ["Al", 0.0, 9.26, -6.57], ["Al", 1.96, 8.08, -8.01], ["Al", -0.01, 6.93, -4.88], ["Al", -0.01, 9.29, -1.71], ["Al", 1.96, 8.08, -3.16], ["Al", -0.14, 7.01, -0.1], ["Al", -0.02, 9.31, 3.17], ["Al", 1.98, 8.12, 1.83], ["Al", -1.94, 10.38, -9.87], ["Al", -1.98, 12.72, -6.56], ["Al", 0.01, 11.54, -8.01], ["Al", -2.01, 10.41, -4.85], ["Al", -2.05, 12.79, -1.67], ["Al", -0.03, 11.58, -3.14], ["Al", -2.0, 10.44, 0.01], ["Al", -1.94, 12.72, 3.18], ["Al", 0.01, 11.6, 1.71], ["Al", -3.98, 13.88, -9.69], ["Al", 2.05, 5.74, -11.43], ["Al", -2.01, 15.02, -8.01], ["Al", -3.99, 13.88, -4.86], ["Al", 2.03, 5.69, -6.56], ["Al", -1.97, 15.04, -3.15], ["Al", 4.02, 6.95, -14.55], ["Al", 3.97, 9.26, -11.46], ["Al", 6.07, 8.07, -12.95], ["Al", 6.14, 8.05, -10.37], ["Al", 3.96, 6.88, -9.57], ["Al", 3.95, 9.26, -6.58], ["Al", 6.08, 8.2, -7.86], ["Al", 3.99, 6.94, -4.86], ["Al", 3.84, 9.33, -1.76], ["Al", 6.02, 8.12, -3.23], ["Al", 6.06, 8.19, -0.67], ["Al", 3.99, 6.92, -0.01], ["Al", 2.0, 12.8, -11.43], ["Al", 3.99, 11.55, -12.75], ["Al", 1.96, 10.38, -9.87], ["Al", 1.99, 12.73, -6.56], ["Al", 3.98, 11.58, -8.0], ["Al", 2.01, 10.41, -4.8], ["Al", 1.98, 12.62, -1.72], ["Al", 4.22, 11.67, -3.09], ["Al", 1.98, 10.4, 0.08], ["Al", 1.97, 12.74, 3.19], ["Al", 3.94, 11.72, 1.75], ["Al", 0.02, 13.89, -9.68], ["Al", 0.03, 16.02, -6.6], ["Al", 2.07, 15.03, -8.01], ["Al", 0.04, 13.89, -4.81], ["Al", 6.03, 5.78, -6.61], ["Al", 2.09, 14.96, -3.1], ["Al", 0.03, 13.9, -0.02], ["Al", 5.96, 5.65, -1.76], ["Al", 1.92, 14.98, 1.74], ["Al", 7.93, 7.01, -5.05], ["Al", 8.16, 9.2, -1.83], ["Al", 10.14, 8.32, -3.19], ["Al", 8.14, 6.91, 0.15], ["Al", 6.04, 12.74, -11.44], ["Al", 8.06, 11.61, -12.9], ["Al", 6.02, 10.54, -9.61], ["Al", 6.03, 12.74, -6.61], ["Al", 8.03, 11.64, -8.05], ["Al", 6.04, 10.41, -4.99], ["Al", 8.01, 11.6, -3.28], ["Al", 7.89, 11.59, -0.72], ["Al", 5.89, 10.53, 0.43], ["Al", 6.01, 12.74, 3.18], ["Al", 8.06, 11.64, 1.83], ["Al", 4.02, 13.89, -9.73], ["Al", 4.04, 16.23, -6.57], ["Al", 6.06, 15.08, -8.0], ["Al", 4.04, 13.85, -4.93], ["Al", 4.1, 16.44, -1.93], ["Al", 6.08, 14.85, -3.07], ["Al", 4.12, 13.76, -0.48], ["Al", 4.02, 16.23, 3.22], ["Al", 6.17, 15.02, 1.78], ["Al", 4.03, 16.15, 0.62], ["Al", 2.03, 17.36, -9.73], ["Al", 8.24, 9.35, -11.49], ["Al", 4.1, 18.5, -8.01], ["Al", 2.25, 17.36, -4.42], ["Al", 8.4, 9.32, -6.66], ["Ni", 0.03, 2.3, 0.74], ["Ni", 0.01, 4.61, -10.44], ["Ni", -1.98, 5.77, -9.02], ["Ni", 0.03, 4.61, -5.6], ["Ni", -1.97, 3.45, -4.89], ["Ni", -2.01, 5.77, -4.15], ["Ni", 0.04, 4.65, -0.65], ["Ni", -2.1, 5.76, 0.66], ["Ni", -2.03, 8.07, -10.41], ["Ni", -3.98, 9.27, -9.01], ["Ni", -2.0, 8.09, -5.57], ["Ni", -4.02, 9.24, -4.14], ["Ni", -2.06, 8.14, -0.73], ["Ni", -3.99, 9.32, 0.74], ["Ni", -3.98, 11.57, -10.44], ["Ni", -5.98, 12.72, -9.02], ["Ni", -4.01, 11.56, -5.55], ["Ni", -5.96, 12.76, -4.15], ["Ni", -3.97, 11.64, -0.72], ["Ni", 0.06, 2.33, -4.17], ["Ni", -3.99, 11.53, 4.16], ["Ni", 2.03, 3.5, -4.87], ["Ni", 2.0, 5.8, -4.17], ["Ni", 3.95, 4.64, -0.66], ["Ni", 0.01, 9.24, -11.5], ["Ni", 2.07, 8.07, -10.41], ["Ni", 0.01, 9.24, -9.02], ["Ni", 2.0, 8.1, -5.57], ["Ni", -0.01, 9.25, -4.15], ["Ni", 1.97, 8.05, -0.64], ["Ni", -0.01, 9.26, 0.73], ["Ni", 0.01, 11.62, -10.4], ["Ni", -1.99, 12.7, -9.01], ["Ni", 0.01, 11.57, -5.55], ["Ni", -1.99, 12.74, -4.13], ["Ni", 0.0, 11.58, -0.7], ["Ni", -1.97, 12.74, 0.73], ["Ni", -1.98, 15.05, -10.42], ["Ni", 2.03, 5.78, -13.87], ["Ni", -1.97, 15.04, -5.56], ["Ni", 1.98, 5.76, -9.01], ["Ni", 4.05, 4.64, -5.6], ["Ni", 6.03, 5.87, 0.68], ["Ni", 4.07, 9.24, -9.06], ["Ni", 5.95, 8.11, -5.57], ["Ni", 4.02, 9.27, -4.14], ["Ni", 4.01, 9.19, 0.7], ["Ni", 4.01, 11.57, -10.41], ["Ni", 2.02, 12.71, -9.01], ["Ni", 4.01, 11.55, -5.57], ["Ni", 2.04, 12.71, -4.13], ["Ni", 3.99, 11.47, -0.67], ["Ni", 2.04, 12.76, 0.7], ["Ni", 2.02, 15.06, -10.43], ["Ni", 0.03, 16.2, -9.0], ["Ni", 2.04, 15.08, -5.55], ["Ni", 0.07, 16.29, -4.19], ["Ni", 2.1, 15.08, -0.66], ["Ni", 6.01, 5.79, -4.15], ["Ni", 2.0, 15.07, 4.15], ["Ni", 8.04, 9.27, -4.21], ["Ni", 10.06, 8.12, -0.74], ["Ni", 7.96, 9.31, 0.61], ["Ni", 8.05, 11.57, -10.46], ["Ni", 6.03, 12.8, -9.02], ["Ni", 8.06, 11.56, -5.65], ["Ni", 6.1, 12.74, -1.74], ["Ni", 6.06, 12.71, -4.25], ["Ni", 6.06, 12.81, 0.73], ["Ni", 6.04, 15.05, -10.41], ["Ni", 4.05, 16.21, -9.01], ["Ni", 6.05, 15.07, -5.56], ["Ni", 4.12, 16.07, -4.21], ["Ni", 5.97, 15.18, -0.63], ["Ni", 4.04, 18.53, -10.43], ["Ni", 8.1, 9.24, -13.86], ["Ni", 4.06, 18.52, -5.57], ["Ni", 4.08, 18.58, -3.14], ["Ni", 7.96, 9.27, -9.1], ["Ni", 10.05, 8.0, -5.47]]}, "run_times": ["relaxations with the learned potential PET-MAD, and not DFT, 4 runs (200 atoms): 23 to 44 s each on 4 vCPUs (AMD EPYC, Intel Xeon).", "PBEsol test for moments, in VASP, 4 runs (200 atoms): 869 to 2,041 s each on 32 vCPUs (AMD EPYC, Intel Xeon).", "PBEsol relaxation, in VASP, 5 runs (200 atoms): 1,099 to 4,990 s each on 32 vCPUs (AMD EPYC).", "r²SCAN single point with optical matrix elements, in VASP, 6 runs (200 atoms): 2,421 to 3,762 s each on 32 vCPUs (AMD EPYC, Intel Xeon).", "PBEsol single point with optical matrix elements, in VASP, 6 runs (200 atoms): 1,544 to 2,222 s each on 32 vCPUs (AMD EPYC, Intel Xeon).", "LDA single point with optical matrix elements, in VASP, 6 runs (200 atoms): 1,010 to 3,001 s each on 32 vCPUs (AMD EPYC, Intel Xeon)."]}